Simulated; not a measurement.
{"formula": "ZrB2", "space_group": "P6/mmm", "property": "the elastic constants, and the bulk, shear and Young's moduli", "method": {"name": "small strains, starting from the crystal as relaxed in LAK", "program": "VASP 6.6.1", "run_in": "LAK", "as_run": ["VASP strained the relaxed crystal, in LAK."], "in_general": "The cell is strained slightly along each independent direction, its atoms are relaxed, and the elastic constants are read from the stresses, in the ground state's own method and magnetic order. The moduli are Hill's means for a dense polycrystal at 0 K. They say how a perfect crystal gives at first, and nothing of when it yields or breaks. Our DFT code, VASP or ABINIT gives the forces and stresses, and our own scripts fit the constants to them. Outside our DFT code they also relax the atoms, and they correct VASP's stress for its cutoff."}, "notes": ["VASP strained the relaxed crystal, in LAK."], "structure": {"cell": {"a": 3.184, "c": 3.576}, "sites": [["Zr", "1a", 0, 0, 0], ["B", "2d", "1/3", "2/3", 0.5]], "relaxed_in": "LAK", "starting_structure": "a measured one from the Crystallography Open Database"}, "values": {"bulk_modulus_in_GPa": 241, "shear_modulus_in_GPa": 242, "Young's_modulus_in_GPa": 543}, "notes_on_the_results": {"notes": ["Elastic constants in GPa (atoms relaxed under strains of about 2%, x along a and y in the plane of a and b): C₁₁ = 581, C₁₂ = 50.7, C₁₃ = 115, C₃₃ = 446, C₄₄ = 258.", "A polycrystal, by Hill's mean: bulk modulus 241 GPa, shear modulus 242 GPa, Young's modulus 543 GPa, Poisson's ratio 0.12."]}, "run_times": {"this_calculation": ["The learned potential PET-OMat, finite-difference Hessian to precondition DFT's relaxation, 4 runs (3 atoms): 1 to 12 s each on 4 vCPUs (AMD EPYC), summing to 24 s.", "VASP, LAK relaxation in a fixed cell for the elastic constants, 4 runs (3 atoms, 11,109 k-points): from 49 s (1 step) to 7.4 min (3 steps) on 16 vCPUs, summing to 16 min.", "Together these used 4.4 vCPU-hours."]}}